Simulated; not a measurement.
{"formula": "C32H30Si2", "space_group": "P-1", "property": "orbital make-up of the electronic states", "method": {"name": "r²SCAN+rVV10, with Löwdin's projections of the states", "program": "our DFT code", "known_error": "In our tests on 61 crystals, our DFT code and VASP agreed within 0.05 eV on a centre and 1 point on a share nine times in ten, but another choice of orbitals often changes a share by 10 to 60% of itself, and typically moves a centre by 0.1 eV, or by 0.3 for an early metal's d and 0.7 for a metal's p."}, "notes": ["Our DFT code projects the states on free atoms' orbitals, made orthogonal by Löwdin's method, and our own script averages over energy, so counts and shares are approximate.", "A shell's centre is the mean energy of the middle 80% of its filled states, over all its element's atoms, and its marks are the means around their 10% and 90% points. Its count includes its share of the bonds, so a formally empty shell has one too.", "Energies are from the valence-band top, and states are counted down to −12 eV, or −17 for Si 3p and C 2p. A shell may have gaps between its marks, so its centre is a mean and needn't be a level. Weight in a distant band can pull a mark far out, and the centre too.", "The shares of the highest filled and the lowest empty state are means over any states that are degenerate with them. Those within 0.3 eV can differ, since a flatter band nearby can outweigh that state.", "The rest of the states lies in shells that aren't named, such as most elements' outer s, or in no orbital, as between the atoms."], "caution": "The crystal's structure or ground state is in some doubt; see the notes after the results.", "structure": {"cell": {"a": 5.713, "b": 9.957, "c": 11.583, "alpha": 75.75, "beta": 77.11, "gamma": 85.03}, "sites": [["Si", "2i", 0.1021, 0.2656, 0.3818], ["C", "2i", 0.0034, 0.86, 0.8143], ["C", "2i", 0.005, 0.9293, 0.9064], ["C", "2i", 0.0132, 0.1961, 0.266], ["C", "2i", 0.1618, 0.9581, 0.081], ["C", "2i", 0.1673, 0.8865, 0.986], ["C", "2i", 0.1646, 0.671, 0.5177], ["C", "2i", 0.1812, 0.4171, 0.881], ["C", "2i", 0.1853, 0.3452, 0.7885], ["C", "2i", 0.2658, 0.1227, 0.4728], ["C", "2i", 0.3186, 0.4063, 0.3039], ["C", "2i", 0.3234, 0.9143, 0.159], ["C", "2i", 0.3332, 0.7756, 0.9749], ["C", "2i", 0.3353, 0.378, 0.9588], ["C", "2i", 0.3449, 0.2374, 0.7754], ["C", "2i", 0.4874, 0.8049, 0.1472], ["C", "2i", 0.4931, 0.7333, 0.0523], ["H", "2i", 0.0548, 0.5038, 0.8891], ["H", "2i", 0.0566, 0.3748, 0.7299], ["H", "2i", 0.1063, 0.6342, 0.4474], ["H", "2i", 0.1503, 0.0413, 0.5335], ["H", "2i", 0.2582, 0.4838, 0.231], ["H", "2i", 0.2634, 0.586, 0.5678], ["H", "2i", 0.2884, 0.7545, 0.4714], ["H", "2i", 0.321, 0.9688, 0.2296], ["H", "2i", 0.3554, 0.1661, 0.5288], ["H", "2i", 0.3536, 0.4603, 0.3695], ["H", "2i", 0.3361, 0.722, 0.9036], ["H", "2i", 0.3307, 0.4309, 0.0307], ["H", "2i", 0.344, 0.1796, 0.7074], ["H", "2i", 0.4063, 0.0756, 0.4127], ["H", "2i", 0.4903, 0.3617, 0.2642]], "relaxed_in": "r²SCAN+rVV10", "starting_structure": "a measured one from the Crystallography Open Database"}, "values": {"filled_shells": {"Si 3p": {"electrons_per_atom": 1.9, "centre_eV": -5.96, "lower_mark_eV": null, "upper_mark_eV": -3.0}, "C 2p": {"electrons_per_atom": 3.1, "centre_eV": -5.67, "lower_mark_eV": -11.4, "upper_mark_eV": -2.2}, "H 1s": {"electrons_per_atom": 0.6, "centre_eV": -5.86, "lower_mark_eV": -9.1, "upper_mark_eV": -3.9}}, "shares_within_0.3_eV_of_the_valence_band_top_percent": {"C 2p": 98, "the rest": 1}, "shares_within_0.3_eV_of_the_conduction_band_bottom_percent": {"C 2p": 97, "the rest": 3}, "shares_of_the_highest_filled_state_percent": {"C 2p": 98, "the rest": 1}, "shares_of_the_lowest_empty_state_percent": {"C 2p": 97, "the rest": 3}}, "ground_state": {"method": "r²SCAN+rVV10", "program": "our DFT code", "energy_above_hull_meV_per_atom": 170, "magnetic_order": "none"}, "notes_on_the_results": {"notes": ["Part of Si 3p lies far down, among the s bands, which pull its lower mark down to −13.3 eV, so that isn't given as a value.", "The remaining notes are on the crystal's structure and ground state.", "In our tests on crystals of molecules, so narrow a gap in r²SCAN+rVV10 was typically 25 to 40% narrower than HSE06's, which may itself be too narrow."]}, "run_times": {"this_property": ["Our DFT code, r²SCAN+rVV10 single point with density of states (64 atoms, 54 k-points, 300-point k-mesh for the density of states): 2.8 min on 16 vCPUs (Intel Xeon)."]}}